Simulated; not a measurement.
{"formula": "Ag3NbTe2S2", "space_group": "Cmm2", "property": "lattice thermal conductivity", "of": {"temperature_K": 300}, "method": {"name": "the phonons' Boltzmann equation with three-phonon, four-phonon and isotope scattering, and wave-like tunnelling between branches, on forces from r²SCAN+rVV10", "program": "The DFT code, phono3py 4.13 and FourPhonon 1.3, with our own scripts for the force constants", "known_error": "In our test of r²SCAN near 300 K on 44 crystals that are bonded in three dimensions, it lay typically 13% above single crystals' measured values and 50% above polycrystals', and one in ten was off by a factor of 2."}, "notes": ["Te and S are ordered here on sites with like surroundings, over which a real sample may mix them at random. The conductivity is the ordered model's. Scattering by disorder is left out, so the disordered alloy's may be several times lower, above all where it mixes unlike masses.", "The conductivity is a mean over directions, for the perfect lattice as it is at 0 K, whether or not that survives to this temperature.", "The force constants were fitted to the forces in 178 randomly displaced supercells, with Born charges found by perturbation theory with r²SCAN.", "The strongest bonds set the cubic forces' share, which says little of a loosely held atom.", "The carriers' medians are weighted by the heat that each mode carries, and that of the free path needn't be the product of the other two. These medians follow whichever modes still carry the heat, so more scattering can raise them.", "Branches are counted from the lowest at each wavevector.", "The phonons' mesh has 1,386 wavevectors, and a listed mode's share of the heat is that of all its equivalent wavevectors together. The modes nearest Γ also stand for the longer waves that the mesh misses, so their shares, and those of the lowest frequencies, depend on the mesh. The four-phonon rates are sampled at random, so the lifetime and share of a mode that is scattered mostly that way can be far off.", "Tunnelling between branches is in the conductivity, and is left out of the shares of the heat and of the medians.", "An element's sites are numbered in the order in which the structure lists them.", "Wavevectors q are in the reciprocal axes of the conventional cell.", "The values leave out spin–orbit coupling.", "The remaining notes are on the crystal's structure and ground state.", "r²SCAN+rVV10 puts Cu's and Ag's filled d levels too high, so such a compound's gap is typically 0.6 to 1.1 eV too narrow, and can close."], "structure": {"cell": {"a": 8.4, "b": 9.036, "c": 6.126}, "sites": [["Ag", "2a", 0, 0, 0], ["Ag", "4c", 0.25, 0.25, 0.4954], ["Nb", "2a", 0, 0, 0.4981], ["Te", "4d", 0.267, 0, 0.7504], ["S", "4e", 0, 0.2091, 0.2779]], "relaxed_in": "r²SCAN+rVV10", "starting_structure": "a calculated one from the Open Quantum Materials Database"}, "values": {"conductivity_W_per_m_K": 2.1, "conductivity_by_axis_W_per_m_K": {"a": 1.9, "b": 2.2, "c": 2.1}, "isotopically_pure_conductivity_W_per_m_K": 2.1, "conductivity_in_100_nm_grains_W_per_m_K": 1.1, "conductivity_by_axis_within_one_100_nm_grain_W_per_m_K": {"a": 1.1, "b": 1.2, "c": 1.2}, "frequency_below_which_heat_is_carried_in_100_nm_grains_cm-1": {"50%": 26, "90%": 52}, "percent_of_heat_by_the_lowest_three_branches_in_100_nm_grains": 71, "lattice_thermal_diffusivity_mm2_per_s": 1.5, "isochoric_heat_capacity_MJ_per_m3_K": 1.34, "heat_carriers": {"median_free_path_nm": 76, "median_speed_km_per_s": 1.4, "median_lifetime_ps": 43, "percent_of_heat_capacity_that_carries_half_the_heat": 0.54}, "frequency_below_which_heat_is_carried_cm-1": {"50%": 19, "90%": 47}, "percent_of_heat_by_frequency_cm-1": {"0 to 10": 14, "10 to 20": 39, "20 to 30": 22, "30 to 40": 9, "40 to 50": 9, "50 to 60": 5, "over 60": 2}, "percent_of_heat_by_branch": {"1": 34, "2": 27, "3": 23, "4": 5, "5": 6, "6": 5, "7 to 24": 2}, "modes_that_carry_the_most_heat": [{"branch": 3, "at": "q = (0, 0, 1/11)", "equivalent_wavevectors": 2, "frequency_cm-1": 15, "speed_km_per_s": 3.0, "lifetime_ps": 140, "percent_of_heat": 3.0}, {"branch": 3, "at": "q = (0, 1/7, 0)", "equivalent_wavevectors": 2, "frequency_cm-1": 15, "speed_km_per_s": 2.8, "lifetime_ps": 140, "percent_of_heat": 2.9}, {"branch": 1, "at": "q = (0, 1/7, 0)", "equivalent_wavevectors": 2, "frequency_cm-1": 6, "speed_km_per_s": 1.2, "lifetime_ps": 740, "percent_of_heat": 2.8}, {"branch": 3, "at": "q = (1/9, 0, 1/11)", "equivalent_wavevectors": 4, "frequency_cm-1": 18, "speed_km_per_s": 2.5, "lifetime_ps": 97, "percent_of_heat": 2.5}, {"branch": 2, "at": "q = (1/9, 1/7, 1/11)", "equivalent_wavevectors": 8, "frequency_cm-1": 15, "speed_km_per_s": 2.0, "lifetime_ps": 81, "percent_of_heat": 2.4}, {"branch": 2, "at": "q = (0, 0, 1/11)", "equivalent_wavevectors": 2, "frequency_cm-1": 6, "speed_km_per_s": 1.1, "lifetime_ps": 770, "percent_of_heat": 2.2}, {"branch": 1, "at": "q = (1/9, 1/7, 1/11)", "equivalent_wavevectors": 8, "frequency_cm-1": 12, "speed_km_per_s": 1.4, "lifetime_ps": 150, "percent_of_heat": 2.1}, {"branch": 1, "at": "q = (1/9, 1/7, 0)", "equivalent_wavevectors": 4, "frequency_cm-1": 8, "speed_km_per_s": 1.1, "lifetime_ps": 440, "percent_of_heat": 2.1}], "heat_capacity_weighted_anharmonic_linewidth_percent_of_frequency": 3.1, "cubic_forces_at_classical_thermal_displacements_percent_of_harmonic": 21, "four_phonon_percent_of_heat_carrying_phonons_scattering": 25, "tunnelling_percent_of_conductivity": 2}, "ground_state": {"method": "r²SCAN+rVV10", "program": "dft", "energy_above_hull_meV_per_atom": 137, "magnetic_order": "none"}, "notes_on_the_results": {"notes": ["The conductivity would be 38% higher without four-phonon scattering, and 1% lower in the relaxation-time approximation.", "Our own correction for the longest sound waves, which phono3py's mesh samples poorly, gives 14% of the conductivity.", "The grains' walls are taken to scatter every phonon. The conductivity in grains includes 0.05 W/(m K) of tunnelling, which was calculated again with the walls' scattering added to the modes' widths. The values by axis within one grain include tunnelling.", "By the fitted force constants, the lowest optical mode at Γ is 36 cm⁻¹, with 61% of its kinetic energy on Ag (38% on Ag2 and 23% on Ag1) and 35% on Te; and the lowest mode of the waves that double the cell, at the zone-boundary point q = (1, 0, 0), is 17 cm⁻¹, with 62% of its kinetic energy on Ag (62% on Ag2) and 33% on Te. Under 40 cm⁻¹ the fit can be off by tens of cm⁻¹, and can hide a weak instability. A mode can be low because its atoms are heavy, so these shares needn't show which atom is held most loosely.", "A separate calculation of its harmonic spectrum, by frozen waves, found no imaginary mode at its own wavevectors."]}, "run_times": {"this_property": ["Drawing of randomly displaced supercells: 1 s on 4 vCPUs (Intel Xeon).", "r²SCAN+rVV10 single point, 156 runs: from 7 s (32 atoms, 6 k-points) to 45 s (40 atoms, 9 k-points) on 16 vCPUs, summing to 34 min.", "r²SCAN+rVV10 single point, 26 runs (24 atoms): from 16 s (2×2×2 k-mesh) to 22 s (9 k-points) on 4 vCPUs (AMD EPYC), summing to 8.2 min.", "r²SCAN DFPT permittivity and Born charges with their ground state (8 atoms, 105 k-points, further k-points of its own for the field's response): 25 s on 16 vCPUs (AMD EPYC).", "phono3py and FourPhonon, phonon Boltzmann transport with three-phonon scattering and randomly sampled four-phonon processes, after a fit of force constants to given forces (8 atoms, 1,386 three-phonon q-points): 3.5 min on 16 vCPUs (AMD EPYC).", "Together these used 11 vCPU-hours."]}}